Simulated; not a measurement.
{"material": "amorphous SiO₂/largely crystalline HfO₂ with an oxide layer of 75% Zr and 25% P", "family": "dipole layers between amorphous silica and largely crystalline hafnia", "design": {"dopant": "P", "codopant": "Zr", "share": 75}, "added_cations_1e14_per_cm2": {"P": 1.81, "Zr": 5.44}, "method": "Learned potentials made this structure. NEP89 quenched the two films, and PET-MAD relaxed them, and then, with every mass set to 25 u, melted the middle of the stack at 5000 K, held it at 3200 K for 4.5 ps, cooled it to 1400 K in 9 ps and then to 100 K, and relaxed it. r²SCAN at 500 eV (PAW, Γ point, dipole correction) then relaxed it for up to 12 steps, towards 0.12 eV/Å. Atoms tagged 0 stayed where the potentials put them, and those tagged 2 moved as one body. The undoped stacks' and crystalline oxides' values were calculated beforehand in the DFT code, with the same PAW files. A threshold shift is the vacuum step of a blank, which is the same stack with a layer of HfO₂, less this stack's. In trials with P alone, no chain of bonds joined the silica to the hafnia in 3 of 16 cells. The shift of such a cell is that of two separate faces with the oxide between them, and not of a bonded gate stack.", "check_against_measurements": "This method missed its check: for six elements, differences between mean shifts were 0.32 V off, where 0.25 was allowed and predicting no change gives 0.44. That supports a large change's direction, and not its size. The other quantities are unchecked. No measured shift was compared for P. No measured shift was compared for Zr.", "limits": "There is no silicon channel, gate metal or fixed charge, and the layer was put at the interface by hand. The potentials have no explicit long-range electrostatics. PET-MAD's energies favour large dipoles more than r²SCAN's do, so it probably exaggerates differences between layers. The slab's free faces can set its gap. The melt's height is fixed by an assumed volume for each oxide, which the added thickness mostly repeats.", "note": "This is one small glass. Its step scatters from glass to glass by 0.6 to 1.2 V, depending on the layer, so only the mean of many is a prediction. A state's shares are as the DFT code divides it among the atoms, and another division would give other shares.", "zero_of_the_shifts": "The blank only adds HfO₂ to HfO₂, which should shift nothing, yet its vacuum step lies 0.26 ± 0.05 V from that of the stack with no layer, for an unknown cause. So the zero of these shifts is unsure by about that much, and those from the blank were mostly more negative than the measured ones. This layer's mean shift is negative from the blank and positive from the stack with no layer, so the calculation doesn't show which way it moves a threshold.", "threshold_shift_of_all_cells_V": {"mean": -0.114, "standard_error": 0.075, "cells": 125, "mean_from_the_stack_with_no_layer": 0.138}, "r2SCAN": {"vacuum_step_hafnia_less_silica_eV": -2.439, "slab_gap_eV": 2.454, "highest_filled_state_shares": {"Si": 0.06, "O": 0.93, "Hf": 0.0, "Zr": 0.0, "P": 0.0}, "lowest_empty_state_shares": {"Si": 0.0, "O": 0.39, "Hf": 0.61, "Zr": 0.0, "P": 0.0}, "threshold_shift_V": 0.587, "largest_force_left_eV_per_angstrom": 0.072, "dopants": {"P": {"effective_coordination_number": 3.94, "oxygen_bond_angstrom": 1.533, "share_of_its_oxygens_on_Si": 0.29, "share_of_its_oxygens_on_Hf": 0.14}, "Zr": {"effective_coordination_number": 5.05, "oxygen_bond_angstrom": 2.058, "share_of_its_oxygens_on_Si": 0.29, "share_of_its_oxygens_on_Hf": 0.42}}, "Si_O_Si_bridges": 43, "oxygens_on_one_Si": 10, "O_O_bonds": 0}, "structure_from_the_learned_potentials": {"cell_angstrom": [10.5, 10.5, 29.0], "elements": "Si Si Si O O O O O Si O O O O O O O O O Si O Si O O O Si O O O O O Si O Si O O Si Si O Si Si Si O O O Si O O O Si O O Si O Si Si O O O O O O O O Si O O O Si Si O Si Si Hf O O Hf Hf O Hf O O O O O O Hf O Hf O Hf Hf O O Hf Hf O O O O Hf O O Hf O O O O Hf Hf Hf O Hf O O O O O Hf O O O O O Hf O Hf Hf O Hf O O O Hf O Hf O O O O O Hf O O O O O O O O O O Zr P Zr O O P O Zr O Zr Zr O O O O O Zr O", "tags": "1010001100100101101101001010101101011000111101100110110100011001010110001221222122211212222212121222111211211122111121211121212211112222212111211111111111111111111111111", "positions_angstrom": [[5.874, 7.764, 11.109], [5.356, 6.507, 5.644], [5.513, 1.645, 8.979], [4.18, 5.397, 5.484], [1.628, 4.806, 5.412], [1.114, 8.47, 7.579], [4.66, 2.577, 10.005], [4.844, 4.151, 12.15], [8.049, 5.33, 5.856], [6.78, 2.412, 8.309], [3.836, 8.655, 13.985], [6.089, 2.103, 5.792], [2.906, 4.525, 7.708], [3.461, 9.504, 10.073], [0.042, 10.028, 5.78], [8.082, 3.434, 12.021], [4.838, 6.822, 12.038], [6.75, 5.894, 5.051], [2.857, 5.621, 8.92], [5.705, 9.238, 11.758], [1.043, 8.726, 5.986], [7.363, 7.146, 11.397], [2.514, 9.02, 5.427], [9.442, 9.755, 8.113], [0.542, 1.803, 9.272], [4.476, 9.098, 7.331], [5.613, 7.772, 9.533], [7.927, 3.803, 6.365], [9.884, 1.624, 12.616], [8.487, 1.21, 6.562], [0.394, 4.523, 9.927], [1.518, 0.905, 10.174], [0.017, 8.71, 8.736], [0.111, 4.03, 11.517], [3.513, 2.834, 5.771], [8.656, 0.767, 13.312], [9.435, 2.743, 11.537], [0.571, 7.324, 5.326], [4.574, 1.642, 6.144], [4.758, 7.742, 8.165], [4.609, 2.641, 11.605], [9.606, 2.068, 10.055], [6.2, 0.458, 9.85], [5.545, 1.452, 12.176], [0.358, 5.767, 5.765], [1.155, 3.298, 9.233], [0.737, 9.038, 10.135], [5.62, 6.753, 7.227], [9.351, 6.058, 8.291], [1.412, 5.751, 9.713], [9.551, 6.628, 12.959], [4.083, 9.208, 5.75], [3.866, 5.282, 10.13], [7.939, 6.92, 12.93], [9.804, 0.37, 6.984], [9.592, 7.43, 9.056], [4.896, 7.964, 5.025], [0.142, 5.61, 7.386], [4.504, 1.344, 7.749], [7.822, 0.178, 12.04], [0.488, 4.062, 17.85], [0.369, 1.413, 7.688], [4.37, 0.25, 5.326], [3.926, 5.465, 11.742], [9.456, 5.36, 5.03], [1.639, 9.531, 14.817], [3.315, 7.041, 8.331], [2.065, 9.898, 10.587], [6.318, 0.197, 11.45], [8.207, 6.273, 7.177], [3.06, 4.377, 6.084], [7.349, 2.369, 6.773], [6.451, 2.383, 18.711], [9.887, 5.228, 23.918], [6.39, 8.035, 23.974], [9.685, 7.666, 18.487], [1.14, 9.186, 23.543], [9.889, 10.478, 23.92], [8.138, 3.935, 23.547], [2.873, 9.074, 20.338], [1.139, 7.716, 22.152], [1.137, 5.192, 21.96], [2.888, 5.228, 23.914], [4.69, 1.177, 18.34], [1.824, 9.32, 18.085], [2.889, 1.352, 22.444], [2.898, 6.343, 20.317], [8.141, 9.185, 23.547], [6.386, 2.785, 23.975], [6.388, 1.349, 22.449], [1.138, 3.936, 23.542], [8.136, 2.464, 22.161], [6.326, 6.3, 20.168], [2.89, 6.602, 22.444], [8.116, 4.986, 19.815], [4.647, 10.441, 21.962], [7.655, 8.712, 18.956], [2.89, 8.038, 23.97], [4.644, 5.192, 21.962], [4.639, 3.936, 23.545], [1.243, 1.451, 18.502], [2.774, 3.917, 19.695], [2.922, 7.772, 18.787], [8.139, 7.715, 22.158], [9.888, 3.839, 20.084], [2.75, 3.186, 16.629], [8.138, 5.189, 21.964], [3.031, 2.395, 18.44], [5.513, 7.433, 14.46], [1.263, 10.322, 19.772], [4.641, 7.716, 22.156], [9.886, 1.35, 22.447], [4.446, 6.305, 18.212], [1.076, 6.723, 18.45], [7.1, 5.698, 13.673], [4.901, 3.694, 18.092], [8.138, 10.44, 21.965], [4.532, 10.342, 19.902], [6.388, 5.226, 23.921], [6.474, 3.743, 15.677], [6.34, 3.716, 20.188], [10.056, 9.138, 19.822], [1.137, 10.441, 21.96], [8.305, 10.313, 19.881], [9.892, 8.037, 23.97], [6.294, 7.413, 18.175], [4.642, 9.186, 23.545], [1.136, 2.465, 22.153], [0.999, 5.102, 19.733], [6.399, 0.853, 20.277], [8.052, 3.587, 18.296], [4.841, 8.775, 18.734], [6.39, 6.599, 22.448], [4.639, 2.466, 22.155], [9.888, 6.601, 22.446], [6.389, 10.476, 23.923], [2.89, 10.478, 23.913], [8.113, 1.093, 18.356], [2.887, 2.788, 23.968], [1.394, 5.274, 15.034], [4.625, 5.018, 19.794], [9.743, 4.075, 14.425], [9.889, 2.787, 23.972], [9.787, 6.357, 20.277], [2.458, 5.539, 12.422], [3.091, 2.268, 12.23], [7.748, 1.735, 14.214], [7.275, 8.128, 13.784], [10.246, 1.751, 16.44], [9.916, 1.119, 20.273], [3.412, 0.56, 14.038], [0.813, 3.57, 15.886], [2.718, 9.646, 13.742], [9.812, 2.41, 18.535], [9.744, 8.877, 16.921], [9.384, 4.887, 9.419], [3.014, 2.063, 13.77], [2.076, 9.736, 12.35], [7.766, 3.734, 14.078], [4.127, 2.842, 14.418], [4.611, 4.163, 15.941], [10.496, 10.281, 15.826], [8.144, 6.314, 18.201], [9.376, 10.186, 14.271], [1.622, 2.349, 14.268], [6.055, 7.791, 16.291], [4.491, 5.835, 15.028], [0.576, 5.373, 13.281], [2.969, 1.136, 20.295]]}, "structure_after_r2SCAN": {"cell_angstrom": [10.5, 10.5, 29.0], "elements": "Si Si Si O O O O O Si O O O O O O O O O Si O Si O O O Si O O O O O Si O Si O O Si Si O Si Si Si O O O Si O O O Si O O Si O Si Si O O O O O O O O Si O O O Si Si O Si Si Hf O O Hf Hf O Hf O O O O O O Hf O Hf O Hf Hf O O Hf Hf O O O O Hf O O Hf O O O O Hf Hf Hf O Hf O O O O O Hf O O O O O Hf O Hf Hf O Hf O O O Hf O Hf O O O O O Hf O O O O O O O O O O Zr P Zr O O P O Zr O Zr Zr O O O O O Zr O", "tags": "1010001100100101101101001010101101011000111101100110110100011001010110001221222122211212222212121222111211211122111121211121212211112222212111211111111111111111111111111", "positions_angstrom": [[5.909, 7.75, 11.078], [5.356, 6.507, 5.644], [5.518, 1.634, 8.965], [4.18, 5.397, 5.484], [1.628, 4.806, 5.412], [1.114, 8.47, 7.579], [4.669, 2.563, 9.994], [4.831, 4.112, 12.15], [8.049, 5.33, 5.856], [6.78, 2.412, 8.309], [3.773, 8.55, 13.897], [6.089, 2.103, 5.792], [2.906, 4.525, 7.708], [3.479, 9.539, 10.103], [0.042, 10.028, 5.78], [8.064, 3.434, 11.978], [4.89, 6.784, 12.008], [6.75, 5.894, 5.051], [2.87, 5.617, 8.91], [5.729, 9.21, 11.758], [1.043, 8.726, 5.986], [7.398, 7.138, 11.356], [2.514, 9.02, 5.427], [9.442, 9.755, 8.113], [0.544, 1.798, 9.263], [4.476, 9.098, 7.331], [5.63, 7.777, 9.517], [7.927, 3.803, 6.365], [9.887, 1.643, 12.566], [8.487, 1.21, 6.562], [0.408, 4.52, 9.895], [1.491, 0.889, 10.178], [0.017, 8.71, 8.736], [0.107, 4.04, 11.494], [3.513, 2.834, 5.771], [8.675, 0.76, 13.246], [9.43, 2.763, 11.496], [0.571, 7.324, 5.326], [4.574, 1.642, 6.144], [4.758, 7.742, 8.165], [4.61, 2.605, 11.586], [9.598, 2.087, 10.022], [6.193, 0.434, 9.827], [5.552, 1.424, 12.164], [0.358, 5.767, 5.765], [1.174, 3.285, 9.234], [0.744, 9.01, 10.133], [5.62, 6.753, 7.227], [9.351, 6.058, 8.291], [1.431, 5.743, 9.71], [9.578, 6.679, 12.932], [4.083, 9.208, 5.75], [3.902, 5.257, 10.101], [7.965, 6.934, 12.893], [9.804, 0.37, 6.984], [9.592, 7.427, 9.058], [4.896, 7.964, 5.025], [0.142, 5.61, 7.386], [4.504, 1.344, 7.749], [7.836, 0.171, 11.984], [0.41, 4.072, 17.701], [0.369, 1.413, 7.688], [4.37, 0.25, 5.326], [3.956, 5.44, 11.704], [9.456, 5.36, 5.03], [1.639, 9.491, 14.795], [3.315, 7.041, 8.331], [2.06, 9.886, 10.572], [6.32, 0.175, 11.421], [8.207, 6.273, 7.177], [3.06, 4.377, 6.084], [7.349, 2.369, 6.773], [6.346, 2.41, 18.52], [9.763, 5.24, 23.753], [6.266, 8.046, 23.808], [9.549, 7.678, 18.343], [1.017, 9.198, 23.378], [9.765, 10.49, 23.754], [8.014, 3.947, 23.382], [2.741, 9.101, 20.162], [1.015, 7.728, 21.987], [1.013, 5.203, 21.795], [2.764, 5.24, 23.749], [4.567, 1.199, 18.181], [1.695, 9.367, 17.909], [2.765, 1.364, 22.279], [2.786, 6.377, 20.153], [8.017, 9.197, 23.382], [6.262, 2.797, 23.809], [6.264, 1.361, 22.284], [1.014, 3.948, 23.377], [8.012, 2.476, 21.996], [6.205, 6.318, 20.024], [2.766, 6.614, 22.279], [8.002, 4.996, 19.654], [4.523, 10.453, 21.796], [7.549, 8.719, 18.819], [2.766, 8.05, 23.804], [4.52, 5.204, 21.797], [4.515, 3.947, 23.379], [1.136, 1.47, 18.359], [2.656, 3.948, 19.56], [2.802, 7.802, 18.62], [8.016, 7.727, 21.993], [9.781, 3.862, 19.924], [2.676, 3.189, 16.507], [8.014, 5.2, 21.799], [2.919, 2.421, 18.311], [5.504, 7.388, 14.316], [1.137, 10.344, 19.608], [4.518, 7.728, 21.991], [9.763, 1.361, 22.282], [4.332, 6.324, 18.062], [0.952, 6.753, 18.303], [7.124, 5.704, 13.63], [4.78, 3.72, 17.971], [8.014, 10.451, 21.799], [4.417, 10.372, 19.731], [6.264, 5.238, 23.756], [6.415, 3.674, 15.628], [6.234, 3.725, 20.019], [9.936, 9.172, 19.647], [1.013, 10.453, 21.795], [8.182, 10.336, 19.716], [9.768, 8.049, 23.805], [6.174, 7.43, 18.038], [4.519, 9.198, 23.38], [1.013, 2.476, 21.988], [0.884, 5.12, 19.559], [6.28, 0.88, 20.108], [7.956, 3.605, 18.144], [4.728, 8.792, 18.598], [6.266, 6.611, 22.283], [4.516, 2.478, 21.99], [9.764, 6.612, 22.281], [6.265, 10.488, 23.758], [2.766, 10.49, 23.748], [8.003, 1.101, 18.189], [2.763, 2.8, 23.803], [1.403, 5.226, 14.933], [4.505, 5.043, 19.638], [9.724, 4.078, 14.316], [9.765, 2.799, 23.806], [9.659, 6.377, 20.12], [2.486, 5.551, 12.369], [3.079, 2.212, 12.179], [7.772, 1.718, 14.167], [7.286, 8.133, 13.739], [10.144, 1.749, 16.326], [9.79, 1.144, 20.112], [3.43, 0.463, 13.946], [0.747, 3.528, 15.741], [2.686, 9.574, 13.688], [9.696, 2.423, 18.371], [9.636, 8.848, 16.765], [9.393, 4.88, 9.41], [3.0, 1.962, 13.708], [2.001, 9.675, 12.328], [7.74, 3.718, 14.016], [4.105, 2.741, 14.366], [4.544, 4.131, 15.815], [10.491, 10.264, 15.764], [8.015, 6.316, 18.047], [9.423, 10.171, 14.176], [1.607, 2.199, 14.228], [5.952, 7.785, 16.166], [4.492, 5.771, 14.844], [0.596, 5.409, 13.181], [2.855, 1.159, 20.143]]}, "run_times": ["melt and quench of 2 cells with the learned potential PET-MAD, 64 runs (169 atoms): 2,249 to 5,240 s each on 4 vCPUs (AMD EPYC, Intel Xeon).", "r²SCAN relaxation, 126 runs (169 atoms): 118 to 813 s each on 16 vCPUs (AMD EPYC, Intel Xeon).", "HSE06 single point, 3 runs (169 atoms): 500 to 731 s each on 16 vCPUs (AMD EPYC)."]}